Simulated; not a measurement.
{"series": "On fluorinated α-Al₂O₃(0001), with 15.3 F per nm², one Al atom takes one acac after another", "what_changes": "their number", "about": "These values are gathered from the members' own records, and the series may have further members that aren't given here. A pair of members is compared in the methods that have both. The methods disagree on it if two put it in opposite orders, each by more than any stated margin, and it's otherwise too close to tell if one is within that margin. Signs are counted likewise. A percentage is null where the mean size is within the margin. Agreement between methods doesn't show that they're right.", "quantities": [{"quantity": "the energy to take up the last ligand from its acid, in eV", "methods_and_checks": ["A model of a step in thermal atomic layer etching. Materials and reagents are varied systematically, so this pair needn't be a known or workable etch. Each value is the energy of its equation's right side less the left, so a large positive one is a very unfavourable step. What isn't in square brackets is a gas. Each gas is the one written molecule, though some would condense or form dimers, as those of Al and Ga do strongly. Plane-wave PAW DFT, with no zero-point terms. Learned potentials proposed the structures, r²SCAN+rVV10 converged them, and any other method is a single point on those. RPBE has no dispersion term, so can put a state that dispersion binds, as it does a large adsorbed molecule, far too high. This sort missed our check against the temperatures at which chlorosilanes and TiCl₄ begin to etch fluoride powders, which tests only an order. Over 17 cases, the energy of an atom's whole removal from one flat face in r²SCAN+rVV10 put 28 of 38 like pairs (74%) in the measured order, where the mark was 75% and chance gives 50%. Those cases rest on seven slabs, and no other ligand or sort of surface was tested. With two or more ligands on the atom, one search alone can miss a far lower form. "], "members": [{"member": "1", "note": "[surface] + Hacac → [Al with 1 acac] + HF. acac is acetylacetonate. Its own record lists a doubt.", "r²SCAN+rVV10": 1.21, "HSE06-D3(BJ)": 1.0, "rev-vdW-DF2": 1.19, "RPBE": 1.79, "ωB97M-V": 0.94}, {"member": "2", "note": "[Al with 1 acac] + Hacac → [Al with 2 acac] + HF. With 2 acac, the Al atom has moved 3.1 Å from its site, and is already partly removed. acac is acetylacetonate. By a learned potential, the surface with 2 acac on its Al atom and 2 F fewer is metastable by about 0.6 eV. Its own record lists a doubt.", "r²SCAN+rVV10": 0.48, "HSE06-D3(BJ)": 0.38, "rev-vdW-DF2": 0.19, "RPBE": 0.08, "ωB97M-V": 0.41}, {"member": "3", "note": "[Al with 2 acac] + Hacac → [Al with 3 acac] + HF. With 2 acac, the Al atom has moved 3.1 Å from its site, and is already partly removed. With 3 acac, the Al atom has moved 5.3 Å from its site, and is already partly removed. acac is acetylacetonate. By a learned potential, the surface with 3 acac on its Al atom and 3 F fewer is metastable by about 0.7 eV. Its own record lists a doubt.", "r²SCAN+rVV10": 0.57, "HSE06-D3(BJ)": 0.55, "rev-vdW-DF2": 0.6, "ωB97M-V": 0.43}]}, {"quantity": "the energy for the atom to leave with its ligands, in eV", "methods_and_checks": ["A model of a step in thermal atomic layer etching. Materials and reagents are varied systematically, so this pair needn't be a known or workable etch. Each value is the energy of its equation's right side less the left, so a large positive one is a very unfavourable step. What isn't in square brackets is a gas. Each gas is the one written molecule, though some would condense or form dimers, as those of Al and Ga do strongly. Plane-wave PAW DFT, with no zero-point terms. Learned potentials proposed the structures, r²SCAN+rVV10 converged them, and any other method is a single point on those. RPBE has no dispersion term, so can put a state that dispersion binds, as it does a large adsorbed molecule, far too high. This sort missed our check against the temperatures at which chlorosilanes and TiCl₄ begin to etch fluoride powders, which tests only an order. Over 17 cases, the energy of an atom's whole removal from one flat face in r²SCAN+rVV10 put 28 of 38 like pairs (74%) in the measured order, where the mark was 75% and chance gives 50%. Those cases rest on seven slabs, and no other ligand or sort of surface was tested. With two or more ligands on the atom, one search alone can miss a far lower form. "], "members": [{"member": "1", "note": "[Al with 1 acac] → [vacancy] + AlF₂(acac). Its own record lists a doubt.", "r²SCAN+rVV10": 2.45, "HSE06-D3(BJ)": 2.41, "rev-vdW-DF2": 1.78, "RPBE": -0.23, "ωB97M-V": 2.51}, {"member": "2", "note": "[Al with 2 acac] → [vacancy] + AlF(acac)₂. With 2 acac, the Al atom has moved 3.1 Å from its site, and is already partly removed. By a learned potential, the surface with 2 acac on its Al atom and 2 F fewer is metastable by about 0.6 eV. Its own record lists a doubt.", "r²SCAN+rVV10": 2.06, "HSE06-D3(BJ)": 2.13, "rev-vdW-DF2": 1.76, "RPBE": 0.06, "ωB97M-V": 2.14}, {"member": "3", "note": "[Al with 3 acac] → [vacancy] + Al(acac)₃. With 3 acac, the Al atom has moved 5.3 Å from its site, and is already partly removed. By a learned potential, the surface with 3 acac on its Al atom and 3 F fewer is metastable by about 0.7 eV. Its own record lists a doubt.", "r²SCAN+rVV10": 1.38, "HSE06-D3(BJ)": 1.51, "rev-vdW-DF2": 1.12, "ωB97M-V": 1.54}]}, {"quantity": "the energy of the whole removal from this site, in eV", "methods_and_checks": ["A model of a step in thermal atomic layer etching. Materials and reagents are varied systematically, so this pair needn't be a known or workable etch. Each value is the energy of its equation's right side less the left, so a large positive one is a very unfavourable step. What isn't in square brackets is a gas. Each gas is the one written molecule, though some would condense or form dimers, as those of Al and Ga do strongly. Plane-wave PAW DFT, with no zero-point terms. Learned potentials proposed the structures, r²SCAN+rVV10 converged them, and any other method is a single point on those. RPBE has no dispersion term, so can put a state that dispersion binds, as it does a large adsorbed molecule, far too high. This sort missed our check against the temperatures at which chlorosilanes and TiCl₄ begin to etch fluoride powders, which tests only an order. Over 17 cases, the energy of an atom's whole removal from one flat face in r²SCAN+rVV10 put 28 of 38 like pairs (74%) in the measured order, where the mark was 75% and chance gives 50%. Those cases rest on seven slabs, and no other ligand or sort of surface was tested. With two or more ligands on the atom, one search alone can miss a far lower form. "], "members": [{"member": "1", "note": "[surface] + Hacac → [vacancy] + AlF₂(acac) + HF. Its own record lists a doubt.", "r²SCAN+rVV10": 3.66, "HSE06-D3(BJ)": 3.41, "rev-vdW-DF2": 2.97, "RPBE": 1.56, "ωB97M-V": 3.46}, {"member": "2", "note": "[surface] + 2 Hacac → [vacancy] + AlF(acac)₂ + 2 HF. Its own record lists a doubt.", "r²SCAN+rVV10": 3.75, "HSE06-D3(BJ)": 3.5, "rev-vdW-DF2": 3.14, "RPBE": 1.93, "ωB97M-V": 3.49}, {"member": "3", "note": "[surface] + 3 Hacac → [vacancy] + Al(acac)₃ + 3 HF. Its own record lists a doubt.", "r²SCAN+rVV10": 3.64, "HSE06-D3(BJ)": 3.43, "rev-vdW-DF2": 3.11, "RPBE": 2.24, "ωB97M-V": 3.33}], "agreement": {"margin": 0.03, "all methods but RPBE": {"on_each_member's_sign": {"agree": 3, "disagree": 0}, "on_each_pair's_order": {"agree": 0, "disagree": 1, "too_close_to_tell": 2}}, "all methods": {"on_each_member's_sign": {"agree": 3, "disagree": 0}, "on_each_pair's_order": {"agree": 0, "disagree": 2, "too_close_to_tell": 1}}, "HSE06-D3(BJ) against r²SCAN+rVV10": {"on_each_member's_sign": {"agree": 3, "disagree": 0}, "on_each_pair's_order": {"agree": 2, "disagree": 0, "too_close_to_tell": 1}, "mean_difference": -0.237, "mean_absolute_difference_as_percent_of_the_mean_size": 6.4, "mean_absolute_difference_in_changes_between_members_as_percent_of_their_mean_size": 36.4}, "rev-vdW-DF2 against r²SCAN+rVV10": {"on_each_member's_sign": {"agree": 3, "disagree": 0}, "on_each_pair's_order": {"agree": 1, "disagree": 0, "too_close_to_tell": 2}, "mean_difference": -0.61, "mean_absolute_difference_as_percent_of_the_mean_size": 16.6, "mean_absolute_difference_in_changes_between_members_as_percent_of_their_mean_size": 145.5}, "ωB97M-V against r²SCAN+rVV10": {"on_each_member's_sign": {"agree": 3, "disagree": 0}, "on_each_pair's_order": {"agree": 1, "disagree": 0, "too_close_to_tell": 2}, "mean_difference": -0.257, "mean_absolute_difference_as_percent_of_the_mean_size": 7.0, "mean_absolute_difference_in_changes_between_members_as_percent_of_their_mean_size": 100.0}, "RPBE against r²SCAN+rVV10": {"on_each_member's_sign": {"agree": 3, "disagree": 0}, "on_each_pair's_order": {"agree": 1, "disagree": 1, "too_close_to_tell": 1}, "mean_difference": -1.77, "mean_absolute_difference_as_percent_of_the_mean_size": 48.1, "mean_absolute_difference_in_changes_between_members_as_percent_of_their_mean_size": 636.4}}}, {"quantity": "the energy to take up the last ligand from another reagent, in eV", "methods_and_checks": ["A model of a step in thermal atomic layer etching. Materials and reagents are varied systematically, so this pair needn't be a known or workable etch. Each value is the energy of its equation's right side less the left, so a large positive one is a very unfavourable step. What isn't in square brackets is a gas. Each gas is the one written molecule, though some would condense or form dimers, as those of Al and Ga do strongly. Plane-wave PAW DFT, with no zero-point terms. Learned potentials proposed the structures, r²SCAN+rVV10 converged them, and any other method is a single point on those. RPBE has no dispersion term, so can put a state that dispersion binds, as it does a large adsorbed molecule, far too high. This sort missed our check against the temperatures at which chlorosilanes and TiCl₄ begin to etch fluoride powders, which tests only an order. Over 17 cases, the energy of an atom's whole removal from one flat face in r²SCAN+rVV10 put 28 of 38 like pairs (74%) in the measured order, where the mark was 75% and chance gives 50%. Those cases rest on seven slabs, and no other ligand or sort of surface was tested. With two or more ligands on the atom, one search alone can miss a far lower form. "], "members": [{"member": "1", "note": "[surface] + Sn(acac)₂ → [Al with 1 acac] + SnF(acac). Its own record lists a doubt.", "r²SCAN+rVV10": 0.98, "HSE06-D3(BJ)": 0.77, "rev-vdW-DF2": 0.93, "RPBE": 1.23, "ωB97M-V": 0.8}, {"member": "2", "note": "[Al with 1 acac] + Sn(acac)₂ → [Al with 2 acac] + SnF(acac). With 2 acac, the Al atom has moved 3.1 Å from its site, and is already partly removed. By a learned potential, the surface with 2 acac on its Al atom and 2 F fewer is metastable by about 0.6 eV. Its own record lists a doubt.", "r²SCAN+rVV10": 0.25, "HSE06-D3(BJ)": 0.15, "rev-vdW-DF2": -0.07, "RPBE": -0.49, "ωB97M-V": 0.26}, {"member": "3", "note": "[Al with 2 acac] + Sn(acac)₂ → [Al with 3 acac] + SnF(acac). With 2 acac, the Al atom has moved 3.1 Å from its site, and is already partly removed. With 3 acac, the Al atom has moved 5.3 Å from its site, and is already partly removed. By a learned potential, the surface with 3 acac on its Al atom and 3 F fewer is metastable by about 0.7 eV. Its own record lists a doubt.", "r²SCAN+rVV10": 0.34, "HSE06-D3(BJ)": 0.32, "rev-vdW-DF2": 0.34, "RPBE": 0.9, "ωB97M-V": 0.29}], "agreement": {"margin": 0.03, "all methods but RPBE": {"on_each_member's_sign": {"agree": 2, "disagree": 1}, "on_each_pair's_order": {"agree": 2, "disagree": 0, "too_close_to_tell": 1}}, "all methods": {"on_each_member's_sign": {"agree": 2, "disagree": 1}, "on_each_pair's_order": {"agree": 2, "disagree": 0, "too_close_to_tell": 1}}, "HSE06-D3(BJ) against r²SCAN+rVV10": {"on_each_member's_sign": {"agree": 3, "disagree": 0}, "on_each_pair's_order": {"agree": 3, "disagree": 0}, "mean_difference": -0.11, "mean_absolute_difference_as_percent_of_the_mean_size": 21.0, "mean_absolute_difference_in_changes_between_members_as_percent_of_their_mean_size": 26.0}, "rev-vdW-DF2 against r²SCAN+rVV10": {"on_each_member's_sign": {"agree": 2, "disagree": 1}, "on_each_pair's_order": {"agree": 3, "disagree": 0}, "mean_difference": -0.123, "mean_absolute_difference_as_percent_of_the_mean_size": 23.6, "mean_absolute_difference_in_changes_between_members_as_percent_of_their_mean_size": 43.8}, "ωB97M-V against r²SCAN+rVV10": {"on_each_member's_sign": {"agree": 3, "disagree": 0}, "on_each_pair's_order": {"agree": 2, "disagree": 0, "too_close_to_tell": 1}, "mean_difference": -0.0733, "mean_absolute_difference_as_percent_of_the_mean_size": 15.3, "mean_absolute_difference_in_changes_between_members_as_percent_of_their_mean_size": 26.0}, "RPBE against r²SCAN+rVV10": {"on_each_member's_sign": {"agree": 2, "disagree": 1}, "on_each_pair's_order": {"agree": 3, "disagree": 0}, "mean_difference": 0.0233, "mean_absolute_difference_as_percent_of_the_mean_size": 98.7, "mean_absolute_difference_in_changes_between_members_as_percent_of_their_mean_size": 178.1}}}, {"quantity": "the energy of the whole removal from this site by that reagent, in eV", "methods_and_checks": ["A model of a step in thermal atomic layer etching. Materials and reagents are varied systematically, so this pair needn't be a known or workable etch. Each value is the energy of its equation's right side less the left, so a large positive one is a very unfavourable step. What isn't in square brackets is a gas. Each gas is the one written molecule, though some would condense or form dimers, as those of Al and Ga do strongly. Plane-wave PAW DFT, with no zero-point terms. Learned potentials proposed the structures, r²SCAN+rVV10 converged them, and any other method is a single point on those. RPBE has no dispersion term, so can put a state that dispersion binds, as it does a large adsorbed molecule, far too high. This sort missed our check against the temperatures at which chlorosilanes and TiCl₄ begin to etch fluoride powders, which tests only an order. Over 17 cases, the energy of an atom's whole removal from one flat face in r²SCAN+rVV10 put 28 of 38 like pairs (74%) in the measured order, where the mark was 75% and chance gives 50%. Those cases rest on seven slabs, and no other ligand or sort of surface was tested. With two or more ligands on the atom, one search alone can miss a far lower form. "], "members": [{"member": "1", "note": "[surface] + Sn(acac)₂ → [vacancy] + AlF₂(acac) + SnF(acac). Its own record lists a doubt.", "r²SCAN+rVV10": 3.43, "HSE06-D3(BJ)": 3.18, "rev-vdW-DF2": 2.71, "RPBE": 0.99, "ωB97M-V": 3.31}, {"member": "2", "note": "[surface] + 2 Sn(acac)₂ → [vacancy] + AlF(acac)₂ + 2 SnF(acac). Its own record lists a doubt.", "r²SCAN+rVV10": 3.29, "HSE06-D3(BJ)": 3.05, "rev-vdW-DF2": 2.62, "RPBE": 0.8, "ωB97M-V": 3.19}, {"member": "3", "note": "[surface] + 3 Sn(acac)₂ → [vacancy] + Al(acac)₃ + 3 SnF(acac). Its own record lists a doubt.", "r²SCAN+rVV10": 2.96, "HSE06-D3(BJ)": 2.74, "rev-vdW-DF2": 2.32, "RPBE": 0.54, "ωB97M-V": 2.89}], "agreement": {"margin": 0.03, "all methods but RPBE": {"on_each_member's_sign": {"agree": 3, "disagree": 0}, "on_each_pair's_order": {"agree": 3, "disagree": 0}}, "all methods": {"on_each_member's_sign": {"agree": 3, "disagree": 0}, "on_each_pair's_order": {"agree": 3, "disagree": 0}}, "HSE06-D3(BJ) against r²SCAN+rVV10": {"on_each_member's_sign": {"agree": 3, "disagree": 0}, "on_each_pair's_order": {"agree": 3, "disagree": 0}, "mean_difference": -0.237, "mean_absolute_difference_as_percent_of_the_mean_size": 7.3, "mean_absolute_difference_in_changes_between_members_as_percent_of_their_mean_size": 6.4}, "rev-vdW-DF2 against r²SCAN+rVV10": {"on_each_member's_sign": {"agree": 3, "disagree": 0}, "on_each_pair's_order": {"agree": 3, "disagree": 0}, "mean_difference": -0.677, "mean_absolute_difference_as_percent_of_the_mean_size": 21.0, "mean_absolute_difference_in_changes_between_members_as_percent_of_their_mean_size": 17.0}, "ωB97M-V against r²SCAN+rVV10": {"on_each_member's_sign": {"agree": 3, "disagree": 0}, "on_each_pair's_order": {"agree": 3, "disagree": 0}, "mean_difference": -0.0967, "mean_absolute_difference_as_percent_of_the_mean_size": 3.0, "mean_absolute_difference_in_changes_between_members_as_percent_of_their_mean_size": 10.6}, "RPBE against r²SCAN+rVV10": {"on_each_member's_sign": {"agree": 3, "disagree": 0}, "on_each_pair's_order": {"agree": 3, "disagree": 0}, "mean_difference": -2.45, "mean_absolute_difference_as_percent_of_the_mean_size": 75.9, "mean_absolute_difference_in_changes_between_members_as_percent_of_their_mean_size": 14.9}}}]}